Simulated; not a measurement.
{"formula": "Al11O15N", "space_group": "P1", "property": "orbital make-up of the electronic states", "method": {"name": "r²SCAN, with Löwdin's projections of the states", "program": "our DFT code", "known_error": "In our tests on 61 crystals, our DFT code and VASP agreed within 0.05 eV on a centre and 1 point on a share nine times in ten, but another choice of orbitals often changes a share by 10 to 60% of itself, and typically moves a centre by 0.1 eV, or by 0.3 for an early metal's d and 0.7 for a metal's p."}, "notes": ["Our DFT code projects the states on free atoms' orbitals, made orthogonal by Löwdin's method, and our own script averages over energy, so counts and shares are approximate.", "A shell's centre is the mean energy of the middle 80% of its filled states, over all its element's atoms, and its marks are the means around their 10% and 90% points. Its count includes its share of the bonds, so a formally empty shell has one too.", "What a shell has below the lowest energy that is counted, as in the 2s bands of N, O and F, is left out, so its count can be short.", "Energies are from the valence-band top, and states are counted down to −12 eV. A shell may have gaps between its marks, so its centre is a mean and needn't be a level. Weight in a distant band can pull a mark far out, and the centre too.", "The shares of the highest filled and the lowest empty state are means over any states that are degenerate with them. Those within 0.3 eV can differ, since a flatter band nearby can outweigh that state.", "The remaining notes are on the crystal's structure and ground state.", "The gap in r²SCAN is typically 20 to 30% too narrow, by our tests."], "caution": "Some of these results are doubtful; see the notes after them.", "values": {"filled_shells": {"Al 3p": {"electrons_per_atom": 0.7, "centre_eV": -4.56, "lower_mark_eV": -6.7, "upper_mark_eV": -2.1}, "O 2p": {"electrons_per_atom": 5.2, "centre_eV": -3.65, "lower_mark_eV": -6.5, "upper_mark_eV": -1.3}, "N 2p": {"electrons_per_atom": 4.7, "centre_eV": -1.21, "lower_mark_eV": -5.0, "upper_mark_eV": -0.1}}, "shares_within_0.3_eV_of_the_valence_band_top_percent": {"O 2p": 49, "N 2p": 44, "Al 3p": 4, "the rest": 3}, "shares_within_0.3_eV_of_the_conduction_band_bottom_percent": {"Al 3p": 8, "O 2p": 3, "the rest": 89}, "shares_of_the_highest_filled_state_percent": {"N 2p": 56, "O 2p": 37, "Al 3p": 4, "the rest": 3}, "shares_of_the_lowest_empty_state_percent": {"Al 3p": 4, "O 2p": 1, "the rest": 96}}, "structure": {"cell": {"a": 5.58, "b": 5.642, "c": 7.872, "alpha": 89.85, "beta": 88.84, "gamma": 89.77}, "sites": [["Al", "1a", 0, 0, 0], ["Al", "1a", 0.0009, 0.4875, 0.0002], ["Al", "1a", 0.0145, 0.2455, 0.6168], ["Al", "1a", 0.0311, 0.7396, 0.3555], ["Al", "1a", 0.2668, 0.2421, 0.2382], ["Al", "1a", 0.2721, 0.7498, 0.7372], ["Al", "1a", 0.5007, 0.745, 0.1191], ["Al", "1a", 0.5196, 0.236, 0.8568], ["Al", "1a", 0.5343, 0.002, 0.4844], ["Al", "1a", 0.5328, 0.4884, 0.4743], ["Al", "1a", 0.7596, 0.7499, 0.738], ["O", "1a", 0.0163, 0.9745, 0.7453], ["O", "1a", 0.0171, 0.5157, 0.7461], ["O", "1a", 0.035, 0.4869, 0.2278], ["O", "1a", 0.0365, 0.9951, 0.2283], ["O", "1a", 0.242, 0.7405, 0.978], ["O", "1a", 0.2484, 0.2436, 0.9927], ["O", "1a", 0.2812, 0.2465, 0.4818], ["O", "1a", 0.283, 0.7342, 0.4968], ["O", "1a", 0.497, 0.4889, 0.245], ["O", "1a", 0.4975, 0.9958, 0.2508], ["O", "1a", 0.5161, 0.5079, 0.7297], ["O", "1a", 0.7531, 0.2488, 0.4987], ["O", "1a", 0.7619, 0.7383, 0.4896], ["O", "1a", 0.7754, 0.7425, 0.9853], ["O", "1a", 0.7877, 0.2458, 0.972], ["N", "1a", 0.5149, 0.9737, 0.727]], "relaxed_in": "r²SCAN", "starting_structure": "a calculated one from the Materials Project"}, "ground_state": {"method": "r²SCAN", "program": "our DFT code", "energy_above_hull_meV_per_atom": 53, "magnetic_order": "none"}, "notes_on_the_results": {"notes": ["The rest of the states lies in shells that aren't named, such as most elements' outer s, or in no orbital, as between the atoms. At the conduction-band bottom it is so large that the named shells are a poor description."]}, "run_times": {"this_property": ["Our DFT code, r²SCAN single point with density of states (27 atoms, 100 k-points, 700-point k-mesh for the density of states): 93 s on 16 vCPUs (AMD EPYC)."]}}